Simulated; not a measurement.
{"formula": "Sc4CoCu2Zn", "space_group": "R-3m", "property": "plasma frequency and Fermi velocity", "method": {"name": "r²SCAN", "program": "The DFT code and BoltzTraP2 26.3.1", "known_error": "In our tests on 28 metals, its plasma frequencies missed the measured ones by 13% in the median and were mostly too high, most of all in the magnets Fe and FeSn, at 1.7 and 2.6 times the measured."}, "notes": ["BoltzTraP2 interpolated the bands from 2891 irreducible k-points. The sums over the Fermi surface are at 300 K, without spin–orbit coupling. The plasma frequency is Drude's, unscreened. All electrons are taken to have one mean free path λ, which isn't calculated. Correlations that make electrons heavier are left out.", "These are the figures of the magnetic order that is given, and can change much with that order.", "The remaining notes are on the crystal's structure and ground state.", "r²SCAN puts the magnetic metals Cr, Fe and Co too low in energy beside many of their compounds, so one that has been made can seem unstable, most of all where that element is among its competing phases.", "r²SCAN can give a metal moments that are too large, or that the real one lacks, and can choose the wrong order."], "values": {"plasma_frequency_eV": 3.99, "rms_fermi_velocity_1e5_m_per_s": 4.05, "resistivity_times_mean_free_path_1e-16_ohm_m2": 13.8, "lowest_plasma_frequency_eV": 3.88, "highest_plasma_frequency_eV": 4.05, "resistivity_times_mean_free_path_along_best_axis_1e-16_ohm_m2": 13.4, "resistivity_times_mean_free_path_along_worst_axis_1e-16_ohm_m2": 14.6, "spin_polarisation_of_current_percent": 37}, "structure": {"cell": {"a": 4.578, "c": 22.496}, "sites": [["Sc", "6c", 0, 0, 0.1204], ["Sc", "6c", 0, 0, 0.3711], ["Co", "3a", 0, 0, 0], ["Cu", "6c", 0, 0, 0.2492], ["Zn", "3b", 0, 0, 0.5]], "relaxed_in": "r²SCAN", "starting_structure": "a calculated one from the Alexandria database"}, "ground_state": {"method": "r²SCAN", "program": "dft", "energy_above_hull_meV_per_atom": 26, "magnetic_order": "ferromagnetic"}, "notes_on_the_results": {"notes": ["The plasma frequency is 4.05 eV in the ab plane and 3.88 along c, with a root mean square of 3.99.", "The resistivity times λ is 13.4 × 10⁻¹⁶ Ω m² in the ab plane and 14.6 along c, with a harmonic mean of 13.8.", "The mean plasma frequency is 3.30 eV for the majority spin and 2.25 eV for the minority spin, which add in squares. In these sums the two spins have 0.25 and 0.38 states per eV and atom, with root-mean-square velocities of 5.32 and 2.93 × 10⁵ m/s. With one relaxation time, the current's spin polarisation is 37%, in favour of the majority spin."]}, "run_times": {"this_property": ["r²SCAN single point with band energies, 13 runs (8 atoms, 1,600 k-points, spin-polarised): from 19 s (bands at 396 k-points) to 45 s (bands at 723 k-points) on 16 vCPUs (AMD EPYC), summing to 7.6 min.", "BoltzTraP2, band interpolation and Boltzmann transport, 5 runs (8 atoms, 10 bands): from 5 s (58 irreducible k-points) to 48 s (2,891 irreducible k-points) on 4 vCPUs (AMD EPYC), summing to 77 s.", "Together these used 2.1 vCPU-hours."]}}